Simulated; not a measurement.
{"formula": "V6O7F5", "space_group": "P1", "property": "band gap and magnetic moments under pressure", "method": {"name": "r²SCAN+U (U = 1 eV on V), from cells of slightly less and more volume with the shape and atoms relaxed, at 0 K", "program": "dft", "known_error": "In our tests of r²SCAN on nine mostly stiff crystals without moments, the gap's dE/d ln V was on average 1.0 eV from the measured one and its dE/dP 7 meV per GPa, though a soft crystal's error per GPa can be many times that, and those tests say nothing of a magnet's slopes."}, "notes": ["The remaining notes are on the crystal's structure and ground state.", "In our tests on oxides, the gap in r²SCAN with a U missed measured ones by 0.5 eV on average, and was about as often too wide as too narrow.", "r²SCAN+U can choose the wrong magnetic order, or give one to a crystal that really has none."], "structure": {"cell": {"a": 4.582, "b": 5.531, "c": 7.644, "alpha": 87.08, "beta": 89.19, "gamma": 89.37}, "sites": [["V", "1a", 0, 0, 0], ["V", "1a", -0.001, 0.6703, 0.3307], ["V", "1a", 0.4433, 0.1926, 0.3404], ["V", "1a", 0.4779, 0.5122, 0.9918], ["V", "1a", 0.4871, 0.8647, 0.6866], ["V", "1a", 0.9447, 0.3292, 0.6533], ["O", "1a", 0.1658, 0.973, 0.2375], ["O", "1a", 0.261, 0.1522, 0.5789], ["O", "1a", 0.2864, 0.8094, 0.9004], ["O", "1a", 0.2848, 0.4752, 0.2252], ["O", "1a", 0.6903, 0.5422, 0.7732], ["O", "1a", 0.7754, 0.3831, 0.4357], ["O", "1a", 0.7813, 0.0541, 0.7739], ["F", "1a", 0.1761, 0.311, 0.9002], ["F", "1a", 0.1859, 0.6456, 0.5685], ["F", "1a", 0.6755, 0.204, 0.1012], ["F", "1a", 0.6684, 0.8812, 0.4384], ["F", "1a", 0.7791, 0.7062, 0.1015]], "relaxed_in": "r²SCAN+U (U = 1 eV on V)", "starting_structure": "a calculated one from the Materials Project"}, "values": {"gap_slope_with_pressure_meV_per_GPa": -13.4, "gap_slope_with_log_volume_eV": 2.35, "least_direct_gap_slope_with_log_volume_eV": 2.72, "log_moment_slope_with_log_volume": 0.17, "hydrostatic_bulk_modulus_GPa": 176}, "ground_state": {"method": "r²SCAN+U", "program": "dft", "energy_above_hull_meV_per_atom": 29, "band_gap_eV": 0.53, "magnetic_order": "ferromagnetic"}, "notes_on_the_results": {"notes": ["With 2% less and more volume (steps of 0.02 in ln V), and the shape and atoms relaxed, in the same magnetic order, the pressure changes by +3.71 and −3.34 GPa, which is a bulk modulus of 176 GPa. Each 1% of volume changes a by 0.38%, b by 0.34% and c by 0.28%, and the angles too.", "The r²SCAN+U gap changes by −44 meV when squeezed and by +50 meV when stretched, so dE/d ln V is 2.35 eV and dE/dP is −13.4 meV per GPa.", "The least direct gap changes by −53 meV when squeezed and by +56 meV when stretched, so its dE/d ln V is 2.72 eV and its dE/dP is −15.4 meV per GPa.", "The integral of the spin density's size, which is 0.67 μB per atom, changes by −0.34% when squeezed and by +0.35% when stretched, so d ln m/d ln V is 0.17. The net moment doesn't change."]}, "run_times": {"this_property": ["r²SCAN+U relaxation in a fixed cell, 9 runs (18 atoms, 192 k-points, spin-polarised): from 95 s (4 steps) to 3.8 min (7 steps) on 16 vCPUs (AMD EPYC), summing to 23 min.", "r²SCAN+U single point with band energies, 3 runs (18 atoms, 192 k-points, spin-polarised): from 49 s to 54 s (both of those: bands at 76 k-points) on 16 vCPUs (AMD EPYC), summing to 2.6 min.", "Together these used 6.9 vCPU-hours."]}}